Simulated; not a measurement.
{"film": "amorphous Si₄O₅N₂", "gas": "H₂O", "bond": "Si–O", "reaction": "Si–O + H₂O → Si–OH + H–O", "method": "Plane-wave PAW DFT in VASP 6.6.1, at Γ, in fixed periodic cells with one molecule and no spin. The learned potential PET-MAD, with D3(BJ), proposed paths from each bond's roomiest sides, chose the bonds that DFT repeats, and chose the optimiser's steps. r²SCAN+rVV10 converged every minimum and saddle on its own forces at 400 eV, and relaxed down both sides of each saddle. Vibrations, and the energies that an outcome or a doubt quotes, are also at those settings. The other energies are single points at those structures, at 600 eV and with harder PAW datasets for most non-metals, in r²SCAN+rVV10, r²SCAN, rev-vdW-DF2 and PBE0-D3(BJ), of which the last three may prefer other structures. The top and the products were also tried as a triplet and with opposed spins, in r²SCAN+rVV10.", "cells": "The film is modelled by 6 periodic cells, with no surface, which were chosen from 32 for a low energy, a wide gap and few dangling bonds. First learned NEP potentials quenched them from the melt at a median of about 4 K/ps and a chosen density, with springs against gas molecules, and the learned PET-MAD-S 1.6 annealed those. r²SCAN, in an earlier build of our DFT code, then aged each by keeping whichever of over 100 local disturbances lowered it, and r²SCAN+rVV10 relaxed it to zero stress. This record uses 3 of them, with their atoms relaxed again in VASP.", "atoms_in_a_cell": {"N": 20, "O": 50, "Si": 40}, "check_against_measurements": "These reactions missed our check against the literature, which is thin, and covers only H₂O and H₂ at Si–O, Ge–O, Si–Si and Si–N. With zero-point energies, r²SCAN+rVV10's lowest energies of reaction were 0.5 to 1.6 eV under four measured enthalpies, in silica, a sodium silicate and amorphous silicon, with one sign right. That mean error of 1.1 eV, or 530% of their size, misses both our first mark of 35% and the looser 0.3 eV that replaced it. Looking afterwards, we found each measured value between our lowest and typical ones, so these quickly made cells' most strained bonds are probably weaker than those that such measurements see. Only two of three measured orders were right, as H₂ came out harder to free from silicon than from its nitride. Two barriers met their mark of 25% on average, which says little: H₂'s release from silicon was 36% too high, and SiO₂'s typical barrier for H₂O matched a value that a model only extrapolates from the growth of cracks.", "known_errors": "In 14 such reactions of small molecules, all four functionals put the top too low against CCSD(T), by 0.16 to 0.23 eV on average (12 to 18%). So their agreement doesn't bound the error, and a rate may be 10³ to 10⁴ times too high at 25 °C, though tunnelling would raise the true one. Their energies of reaction were 0.03 to 0.05 eV off (4 to 8%). At 26 bonds in films, none of them a sulphide or selenide, our second DFT code agreed in r²SCAN+rVV10 to about 0.01 eV (1 to 2%). So did a 2×2×2 mesh, but for In₂O₃ and silicon's Si–Si, where it was 0.05 to 0.08 eV higher (3 to 13%). The search can miss the molecule's lowest pose near a bond, which leaves a barrier too low. The rest is by the learned potential. In a cell twice as wide, tops moved by 0.05 eV on average (3%) and products by 0.08 eV (13%), mostly down. The choice of random bonds leaves a typical value unsure by about 0.2 eV (11% of a top, and 27% of an energy of reaction), and a lowest value depends on these cells' few most strained bonds. In eight cases of silicon's compounds with no metal, a search with twice the effort moved no lowest or median top or energy of reaction by over 0.07 eV (7% of their mean size).", "definitions": "The molecule H–Y splits across one of the film's bonds M–X, to give M–Y and X–H. Here M is Si, X is O, and Y is the molecule's O. Energies over the free gas include the strain of making room in a cell of fixed volume, which a surface would spare, and which can outweigh the bonds' own energies in a dense film or for a large molecule. The molecule reacts alone, inside the film. A second molecule, a surface, a charge or a radical can lower the barrier greatly. Other reactions, as where H goes to an atom that isn't bonded to M, weren't searched, and may be easier or end lower. These products too may lie lower once they have moved further apart. The top is the path's highest saddle, and the barrier counts from the lowest minimum found before it, which is usually the intact molecule near the bond or bound to M. Its way through the film to that minimum isn't included, and may be the slower step. The potential also proposed other forms of the molecule and of the products near the path's two ends, and the ways between those and the path weren't followed. The energy of reaction is that of the products' lowest form found. Where the film relaxed lower once the gas was taken away, energies count from that. Rates are for one bond, by harmonic transition-state theory, with no tunnelling or back reaction. Only the molecule, M, X and X's own H vibrate, none more softly than 60 cm⁻¹. A prefactor goes with the barrier as given, and so holds the zero-point term. The rate at 1 bar is the rate once there times the chance that a molecule is there, in equilibrium with an ideal gas, and free energies have each gas at 1 bar. The film needn't last at these temperatures.", "search": "The cells have 301 such bonds. The potential searched 24 at random, and 24 more whose tops or products were their cell's lowest in a quicker look at the rest. At the random ones it found a saddle at 20, products that didn't last at 2, no path at 1 and other bonds reacting too or instead at 1. Those counts aren't DFT's.", "summary_eV": {"the lowest top over the free gas": {"r²SCAN+rVV10": -0.06, "r²SCAN": 0.17, "rev-vdW-DF2": 0.17, "PBE0-D3(BJ)": -0.01}, "the barrier at the bond with the lowest top": {"r²SCAN+rVV10": 0.26, "r²SCAN": 0.25, "rev-vdW-DF2": 0.22, "PBE0-D3(BJ)": 0.27}, "the lowest energy of reaction": {"r²SCAN+rVV10": -1.21, "r²SCAN": -0.97, "rev-vdW-DF2": -0.96, "PBE0-D3(BJ)": -1.16}, "a typical top over the free gas": {"r²SCAN+rVV10": 1.58, "r²SCAN": 1.81, "rev-vdW-DF2": 1.61, "PBE0-D3(BJ)": 1.67, "note": "It's over 3 bonds. M and X stay bonded at 1 of them. A doubt at one of them: The path's own end is only 0.05 eV under its top, so the way on to the products' lowest form may pass higher."}, "a typical barrier": {"r²SCAN+rVV10": 2.0, "r²SCAN": 1.99, "rev-vdW-DF2": 1.9, "PBE0-D3(BJ)": 1.99, "note": "It's over 3 bonds. M and X stay bonded at 1 of them. A doubt at one of them: The path's own end is only 0.05 eV under its top, so the way on to the products' lowest form may pass higher."}, "a typical energy of reaction": {"r²SCAN+rVV10": 0.91, "r²SCAN": 1.13, "rev-vdW-DF2": 0.95, "PBE0-D3(BJ)": 0.99, "note": "It's over 3 bonds. M and X stay bonded at 1 of them."}}, "methods_agree_on": {"the sign of the lowest energy of reaction": true, "the sign of a typical energy of reaction": true, "the order of the bonds' tops": true, "the order of their energies of reaction": false}, "bonds": [{"cell": 1, "atoms_M_and_X": [108, 29], "chosen_for": "being typical", "outcome": "The path has one saddle. With the rest of the film held, the reacting atoms have no unstable vibration at the top, so their softest stands in for it, and any rate is rougher. The products' lowest form is 0.11 eV under the path's own end. M and X stay bonded in the products.", "over_the_free_gas_and_the_bare_film_eV": {"before the top": {"r²SCAN+rVV10": -0.55, "r²SCAN": -0.34, "rev-vdW-DF2": -0.46, "PBE0-D3(BJ)": -0.48}, "top": {"r²SCAN+rVV10": 1.31, "r²SCAN": 1.54, "rev-vdW-DF2": 1.31, "PBE0-D3(BJ)": 1.4}, "products": {"r²SCAN+rVV10": 1.12, "r²SCAN": 1.36, "rev-vdW-DF2": 1.11, "PBE0-D3(BJ)": 1.24}}, "barrier_eV": {"r²SCAN+rVV10": 1.87, "r²SCAN": 1.88, "rev-vdW-DF2": 1.77, "PBE0-D3(BJ)": 1.88}, "r²SCAN+rVV10": {"zero-point_energies_to_add_eV": {"before the top": 0.09, "top": 0.07, "products": 0.12}, "bare_film": {"M's_neighbours_Å": "O 1.61, O 1.62, O 1.63, N 1.69", "X's_neighbours_Å": "Si 1.62, Si 1.62", "angles_at_X_from_M_degrees": [124], "distances_Å": {"M–X": 1.62}, "Bader_charges": {"M": 3.23, "X": -1.63}, "gap_at_Γ_eV": {"r²SCAN+rVV10": 4.91, "PBE0-D3(BJ)": 6.73}}, "before the top": {"distances_Å": {"M–X": 1.62, "M–Y": 3.32, "Y–H": 0.97, "X–H": 3.43}, "Bader_charges": {"M": 3.23, "X": -1.63, "Y": -1.27, "H": 0.63}, "Y's_neighbours_Å": "H 0.97, H 0.97", "gap_at_Γ_eV": {"r²SCAN+rVV10": 4.68, "PBE0-D3(BJ)": 6.64}}, "top": {"distances_Å": {"M–X": 1.8, "M–Y": 1.76, "Y–H": 1.56, "X–H": 1.02}, "Bader_charges": {"M": 3.24, "X": -1.54, "Y": -1.45, "H": 0.69}, "gap_at_Γ_eV": {"r²SCAN+rVV10": 4.69, "PBE0-D3(BJ)": 6.55}}, "products": {"distances_Å": {"M–X": 1.97, "M–Y": 1.67, "Y–H": 3.24, "X–H": 0.98}, "Bader_charges": {"M": 3.23, "X": -1.49, "Y": -1.42, "H": 0.66}, "Y's_neighbours_Å": "H 0.97, Si 1.67", "gap_at_Γ_eV": {"r²SCAN+rVV10": 4.85, "PBE0-D3(BJ)": 6.68}}, "atoms_about_M_at_the_top_Å": "Si(M) 0.00 0.00 0.00; O 0.21 1.14 -1.19; N 0.63 -1.56 -0.27; O(Y) -1.61 -0.51 -0.50; O 1.17 0.84 1.01; O(X) -0.93 -0.07 1.54; H(H) -1.76 -0.41 1.05; H -1.95 -0.20 -1.34; Si -1.18 1.25 2.53; O -1.52 2.50 1.59; O -1.99 0.97 -2.58; O 0.01 1.41 3.57; O -2.51 0.79 3.29; O -0.94 -1.14 4.01; O -3.21 -1.68 2.76; Si -2.49 -0.75 3.82", "rates": {"25 °C": {"log10_prefactor_per_s": 12.4, "log10_rate_once_there_per_s": -19.2, "log10_rate_at_1_bar_per_s": -19.3, "its_range_over_the_methods": [-22.2, -18.5], "free_energy_of_reaction_eV": 1.7}, "400 °C": {"log10_prefactor_per_s": 11.9, "log10_rate_once_there_per_s": -2.0, "log10_rate_at_1_bar_per_s": -5.7, "its_range_over_the_methods": [-7.3, -5.7], "free_energy_of_reaction_eV": 2.32}, "900 °C": {"log10_prefactor_per_s": 11.8, "log10_rate_once_there_per_s": 3.8, "log10_rate_at_1_bar_per_s": -1.2, "its_range_over_the_methods": [-2.1, -1.2], "free_energy_of_reaction_eV": 3.11}}}, "doubts": ["Some of these results are doubtful; see the notes after them."], "notes_on_the_results": {"doubts": ["The path's own end is only 0.05 eV under its top, so the way on to the products' lowest form may pass higher."]}}, {"cell": 1, "atoms_M_and_X": [108, 46], "chosen_for": "being typical", "outcome": "The path has one saddle. The products' lowest form is 0.09 eV under the path's own end.", "over_the_free_gas_and_the_bare_film_eV": {"before the top": {"r²SCAN+rVV10": -0.19, "r²SCAN": 0.05, "rev-vdW-DF2": -0.02, "PBE0-D3(BJ)": -0.07}, "top": {"r²SCAN+rVV10": 1.83, "r²SCAN": 2.06, "rev-vdW-DF2": 1.87, "PBE0-D3(BJ)": 1.92}, "products": {"r²SCAN+rVV10": 1.09, "r²SCAN": 1.29, "rev-vdW-DF2": 1.17, "PBE0-D3(BJ)": 1.15}}, "barrier_eV": {"r²SCAN+rVV10": 2.02, "r²SCAN": 2.01, "rev-vdW-DF2": 1.89, "PBE0-D3(BJ)": 1.99}, "r²SCAN+rVV10": {"zero-point_energies_to_add_eV": {"before the top": 0.1, "top": 0.07, "products": 0.15}, "top's_imaginary_wavenumber_with_the_rest_of_the_film_held_per_cm": 131, "bare_film": {"M's_neighbours_Å": "O 1.61, O 1.62, O 1.63, N 1.69", "X's_neighbours_Å": "Si 1.60, Si 1.61", "angles_at_X_from_M_degrees": [149], "distances_Å": {"M–X": 1.61}, "Bader_charges": {"M": 3.23, "X": -1.64}, "gap_at_Γ_eV": {"r²SCAN+rVV10": 4.91, "PBE0-D3(BJ)": 6.73}}, "before the top": {"distances_Å": {"M–X": 1.63, "M–Y": 3.2, "Y–H": 0.97, "X–H": 2.84}, "Bader_charges": {"M": 3.23, "X": -1.64, "Y": -1.3, "H": 0.62}, "Y's_neighbours_Å": "H 0.97, H 0.97", "gap_at_Γ_eV": {"r²SCAN+rVV10": 4.94, "PBE0-D3(BJ)": 6.76}}, "top": {"distances_Å": {"M–X": 1.91, "M–Y": 1.81, "Y–H": 1.63, "X–H": 1.01}, "Bader_charges": {"M": 3.22, "X": -1.53, "Y": -1.39, "H": 0.68}, "gap_at_Γ_eV": {"r²SCAN+rVV10": 4.51, "PBE0-D3(BJ)": 6.37}}, "products": {"distances_Å": {"M–X": 2.75, "M–Y": 1.68, "Y–H": 3.18, "X–H": 0.96}, "Bader_charges": {"M": 3.23, "X": -1.42, "Y": -1.52, "H": 0.62}, "Y's_neighbours_Å": "H 0.99, Si 1.68, Si 1.88", "other_bonds_changed": {"made": {"Si–O(Y)": 1}}, "gap_at_Γ_eV": {"r²SCAN+rVV10": 4.78, "PBE0-D3(BJ)": 6.62}}, "atoms_about_M_at_the_top_Å": "Si(M) 0.00 0.00 0.00; O 0.87 0.68 1.20; O -1.44 0.15 0.83; N -0.07 -1.73 -0.17; O(Y) 1.34 0.24 -1.19; O(X) -0.47 1.58 -0.95; H(H) 0.49 1.63 -1.26; H 1.28 -0.25 -2.02; Si 1.47 -2.47 0.17; Si -1.74 1.14 2.05; O 2.56 -1.36 0.56; Si -1.42 1.89 -2.28; O 2.04 2.90 0.36; O -2.63 0.81 -2.27; O -0.34 1.91 -3.50; O -2.08 3.32 -1.98", "rates": {"25 °C": {"log10_prefactor_per_s": 12.6, "log10_rate_once_there_per_s": -21.5, "log10_rate_at_1_bar_per_s": -27.1, "its_range_over_the_methods": [-31.0, -27.1], "free_energy_of_reaction_eV": 1.69}, "400 °C": {"log10_prefactor_per_s": 12.2, "log10_rate_once_there_per_s": -2.9, "log10_rate_at_1_bar_per_s": -9.5, "its_range_over_the_methods": [-11.2, -9.5], "free_energy_of_reaction_eV": 2.34}, "900 °C": {"log10_prefactor_per_s": 12.0, "log10_rate_once_there_per_s": 3.4, "log10_rate_at_1_bar_per_s": -3.3, "its_range_over_the_methods": [-4.3, -3.3], "free_energy_of_reaction_eV": 3.17}}}}, {"cell": 2, "atoms_M_and_X": [79, 62], "chosen_for": "low products", "outcome": "The path has 3 saddles. The barrier counts from another minimum of the molecule's, which lies 0.26 eV under the path's start. With the rest of the film held, the reacting atoms have no unstable vibration at the top, so their softest stands in for it, and any rate is rougher. The products' lowest form is 0.14 eV under the path's own end.", "over_the_free_gas_and_the_bare_film_eV": {"before the top": {"r²SCAN+rVV10": -0.7, "r²SCAN": -0.48, "rev-vdW-DF2": -0.56, "PBE0-D3(BJ)": -0.59}, "top": {"r²SCAN+rVV10": 0.42, "r²SCAN": 0.67, "rev-vdW-DF2": 0.52, "PBE0-D3(BJ)": 0.51}, "products": {"r²SCAN+rVV10": -1.21, "r²SCAN": -0.97, "rev-vdW-DF2": -0.96, "PBE0-D3(BJ)": -1.15}}, "barrier_eV": {"r²SCAN+rVV10": 1.12, "r²SCAN": 1.15, "rev-vdW-DF2": 1.08, "PBE0-D3(BJ)": 1.1}, "r²SCAN+rVV10": {"zero-point_energies_to_add_eV": {"before the top": 0.1, "top": 0.11, "products": 0.12}, "each_step's_start,_saddle_and_end_over_the_path's_start,_at_the_search's_settings,_eV": [[0.0, 0.79, 0.77], [0.77, 0.82, 0.05], [0.05, 0.69, -0.64]], "bare_film": {"M's_neighbours_Å": "O 1.61, O 1.61, O 1.67, N 1.71", "X's_neighbours_Å": "Si 1.65, Si 1.67", "angles_at_X_from_M_degrees": [91], "distances_Å": {"M–X": 1.67}, "Bader_charges": {"M": 3.21, "X": -1.62}, "gap_at_Γ_eV": {"r²SCAN+rVV10": 4.25, "PBE0-D3(BJ)": 6.07}}, "before the top": {"distances_Å": {"M–X": 1.68, "M–Y": 3.92, "Y–H": 0.97, "X–H": 5.21}, "Bader_charges": {"M": 3.21, "X": -1.62, "Y": -1.26, "H": 0.64}, "Y's_neighbours_Å": "H 0.97, H 0.97", "gap_at_Γ_eV": {"r²SCAN+rVV10": 4.36, "PBE0-D3(BJ)": 6.18}}, "top": {"distances_Å": {"M–X": 2.2, "M–Y": 1.84, "Y–H": 0.99, "X–H": 2.07}, "Bader_charges": {"M": 3.21, "X": -1.55, "Y": -1.42, "H": 0.7}, "gap_at_Γ_eV": {"r²SCAN+rVV10": 4.34, "PBE0-D3(BJ)": 6.16}}, "products": {"distances_Å": {"M–X": 3.09, "M–Y": 1.64, "Y–H": 3.36, "X–H": 0.98}, "Bader_charges": {"M": 3.23, "X": -1.46, "Y": -1.46, "H": 0.65}, "Y's_neighbours_Å": "H 0.97, Si 1.64", "gap_at_Γ_eV": {"r²SCAN+rVV10": 4.35, "PBE0-D3(BJ)": 6.17}}, "atoms_about_M_at_the_top_Å": "Si(M) 0.00 0.00 0.00; O 0.10 0.30 -1.58; O -0.65 -1.48 0.20; N 1.34 -0.06 1.03; O(Y) -1.59 0.64 0.65; O(X) 0.35 2.13 0.41; H -1.90 0.15 1.46; H(H) -1.60 1.61 0.86; Si 0.88 1.48 1.77; O -0.34 1.48 2.88; N -1.44 2.59 -1.93; O -2.59 -0.82 2.71; O -1.94 3.30 0.98; Si -1.58 3.72 -0.59; O -3.38 2.48 3.08; Si -3.06 3.75 2.09", "rates": {"25 °C": {"log10_prefactor_per_s": 11.8, "log10_rate_once_there_per_s": -7.2, "log10_rate_at_1_bar_per_s": -7.2, "its_range_over_the_methods": [-8.4, -6.6], "free_energy_of_reaction_eV": -0.64}, "400 °C": {"log10_prefactor_per_s": 11.6, "log10_rate_once_there_per_s": 3.2, "log10_rate_at_1_bar_per_s": 0.5, "its_range_over_the_methods": [-1.4, 0.5], "free_energy_of_reaction_eV": -0.02}, "900 °C": {"log10_prefactor_per_s": 11.5, "log10_rate_once_there_per_s": 6.7, "log10_rate_at_1_bar_per_s": 2.2, "its_range_over_the_methods": [1.1, 2.2], "free_energy_of_reaction_eV": 0.76}}}}, {"cell": 2, "atoms_M_and_X": [92, 37], "chosen_for": "being typical", "outcome": "The path has 2 saddles. The barrier counts from another minimum of the molecule's, which lies 0.86 eV under the path's start.", "over_the_free_gas_and_the_bare_film_eV": {"before the top": {"r²SCAN+rVV10": -0.51, "r²SCAN": -0.27, "rev-vdW-DF2": -0.38, "PBE0-D3(BJ)": -0.41}, "top": {"r²SCAN+rVV10": 1.59, "r²SCAN": 1.83, "rev-vdW-DF2": 1.66, "PBE0-D3(BJ)": 1.71}, "products": {"r²SCAN+rVV10": 0.51, "r²SCAN": 0.75, "rev-vdW-DF2": 0.56, "PBE0-D3(BJ)": 0.58}}, "barrier_eV": {"r²SCAN+rVV10": 2.1, "r²SCAN": 2.1, "rev-vdW-DF2": 2.03, "PBE0-D3(BJ)": 2.11}, "r²SCAN+rVV10": {"zero-point_energies_to_add_eV": {"before the top": 0.1, "top": 0.01, "products": 0.11}, "top's_imaginary_wavenumber_with_the_rest_of_the_film_held_per_cm": 687, "each_step's_start,_saddle_and_end_over_the_path's_start,_at_the_search's_settings,_eV": [[0.0, 1.24, 1.02], [1.02, 1.09, 0.16]], "bare_film": {"M's_neighbours_Å": "O 1.60, O 1.61, O 1.62, O 1.63", "X's_neighbours_Å": "Si 1.62, Si 1.62", "angles_at_X_from_M_degrees": [128], "distances_Å": {"M–X": 1.62}, "Bader_charges": {"M": 3.26, "X": -1.62}, "gap_at_Γ_eV": {"r²SCAN+rVV10": 4.25, "PBE0-D3(BJ)": 6.07}}, "before the top": {"distances_Å": {"M–X": 1.62, "M–Y": 3.55, "Y–H": 0.97, "X–H": 4.09}, "Bader_charges": {"M": 3.26, "X": -1.62, "Y": -1.3, "H": 0.65}, "Y's_neighbours_Å": "H 0.97, H 0.97", "gap_at_Γ_eV": {"r²SCAN+rVV10": 4.36, "PBE0-D3(BJ)": 6.18}}, "top": {"distances_Å": {"M–X": 1.83, "M–Y": 1.78, "Y–H": 1.38, "X–H": 1.11}, "Bader_charges": {"M": 3.26, "X": -1.53, "Y": -1.4, "H": 0.65}, "gap_at_Γ_eV": {"r²SCAN+rVV10": 4.29, "PBE0-D3(BJ)": 6.1}}, "products": {"distances_Å": {"M–X": 3.26, "M–Y": 1.66, "Y–H": 2.34, "X–H": 0.96}, "Bader_charges": {"M": 3.25, "X": -1.46, "Y": -1.51, "H": 0.67}, "Y's_neighbours_Å": "H 0.99, Si 1.66, Si 2.07", "other_bonds_changed": {"made": {"O–Si": 1, "Si–O(Y)": 1}}, "gap_at_Γ_eV": {"r²SCAN+rVV10": 4.46, "PBE0-D3(BJ)": 6.29}}, "atoms_about_M_at_the_top_Å": "Si(M) 0.00 0.00 0.00; O 1.53 0.52 0.26; O -0.16 -0.82 1.43; O -0.36 -1.33 -0.94; O(Y) -0.07 1.14 -1.37; O(X) -1.33 1.17 0.49; H(H) -1.01 1.62 -0.48; H -0.31 0.82 -2.25; Si -1.80 -1.61 -1.61; Si 0.63 -2.17 1.84; N -2.83 -0.30 -1.11; Si -2.95 0.82 0.21; O 2.80 1.54 -1.99; O -3.72 0.04 1.38; O -2.17 2.64 -2.03; O -3.61 2.31 -0.05; O -0.12 2.17 -3.82; Si -1.06 3.26 -3.03", "rates": {"25 °C": {"log10_prefactor_per_s": 13.9, "log10_rate_once_there_per_s": -21.7, "log10_rate_at_1_bar_per_s": -22.2, "its_range_over_the_methods": [-26.1, -22.2], "free_energy_of_reaction_eV": 1.07}, "400 °C": {"log10_prefactor_per_s": 12.9, "log10_rate_once_there_per_s": -2.8, "log10_rate_at_1_bar_per_s": -7.2, "its_range_over_the_methods": [-9.0, -7.2], "free_energy_of_reaction_eV": 1.7}, "900 °C": {"log10_prefactor_per_s": 12.6, "log10_rate_once_there_per_s": 3.6, "log10_rate_at_1_bar_per_s": -2.0, "its_range_over_the_methods": [-3.0, -2.0], "free_energy_of_reaction_eV": 2.5}}}}, {"cell": 2, "atoms_M_and_X": [101, 62], "chosen_for": "a low top", "outcome": "The path has 2 saddles. The products' lowest form is 0.09 eV under the path's own end.", "over_the_free_gas_and_the_bare_film_eV": {"before the top": {"r²SCAN+rVV10": -0.32, "r²SCAN": -0.08, "rev-vdW-DF2": -0.05, "PBE0-D3(BJ)": -0.28}, "top": {"r²SCAN+rVV10": -0.06, "r²SCAN": 0.17, "rev-vdW-DF2": 0.17, "PBE0-D3(BJ)": -0.01}, "products": {"r²SCAN+rVV10": -1.21, "r²SCAN": -0.97, "rev-vdW-DF2": -0.96, "PBE0-D3(BJ)": -1.16}}, "barrier_eV": {"r²SCAN+rVV10": 0.26, "r²SCAN": 0.25, "rev-vdW-DF2": 0.22, "PBE0-D3(BJ)": 0.27}, "r²SCAN+rVV10": {"zero-point_energies_to_add_eV": {"before the top": 0.13, "top": 0.04, "products": 0.12}, "top's_imaginary_wavenumber_with_the_rest_of_the_film_held_per_cm": 789, "each_step's_start,_saddle_and_end_over_the_path's_start,_at_the_search's_settings,_eV": [[0.0, 0.24, -0.77], [-0.77, -0.75, -0.79]], "bare_film": {"M's_neighbours_Å": "O 1.61, O 1.65, N 1.70, N 1.81", "X's_neighbours_Å": "Si 1.65, Si 1.67", "angles_at_X_from_M_degrees": [91], "distances_Å": {"M–X": 1.65}, "Bader_charges": {"M": 3.13, "X": -1.62}, "gap_at_Γ_eV": {"r²SCAN+rVV10": 4.25, "PBE0-D3(BJ)": 6.07}}, "before the top": {"distances_Å": {"M–X": 1.72, "M–Y": 1.79, "Y–H": 0.97, "X–H": 2.23}, "Bader_charges": {"M": 3.19, "X": -1.62, "Y": -1.39, "H": 0.65}, "Y's_neighbours_Å": "H 0.97, H 1.03, Si 1.79", "gap_at_Γ_eV": {"r²SCAN+rVV10": 4.18, "PBE0-D3(BJ)": 5.99}}, "top": {"distances_Å": {"M–X": 1.85, "M–Y": 1.77, "Y–H": 1.12, "X–H": 1.33}, "Bader_charges": {"M": 3.18, "X": -1.55, "Y": -1.42, "H": 0.63}, "gap_at_Γ_eV": {"r²SCAN+rVV10": 4.24, "PBE0-D3(BJ)": 6.05}}, "products": {"distances_Å": {"M–X": 2.51, "M–Y": 1.64, "Y–H": 3.29, "X–H": 0.97}, "Bader_charges": {"M": 3.16, "X": -1.46, "Y": -1.46, "H": 0.66}, "Y's_neighbours_Å": "H 0.98, Si 1.64", "gap_at_Γ_eV": {"r²SCAN+rVV10": 4.35, "PBE0-D3(BJ)": 6.17}}, "atoms_about_M_at_the_top_Å": "Si(M) 0.00 0.00 0.00; O -1.13 0.17 1.15; N 1.48 0.00 0.95; O(Y) 0.15 1.54 -0.88; N 0.77 -1.29 -0.98; O(X) -1.33 -0.09 -1.29; H(H) -0.63 1.02 -1.49; H 1.05 1.72 -1.22; Si -0.57 -1.36 -2.00; Si 2.24 -1.09 -0.15; Si -1.08 1.10 2.44; O -1.46 -2.63 -1.70; O 2.72 2.06 -0.87; O -2.59 2.27 -0.92; O -0.42 -0.93 -3.56; O 1.17 3.91 -0.33; Si -2.37 2.61 -2.50; N -2.14 1.40 -3.80", "rates": {"25 °C": {"log10_prefactor_per_s": 14.3, "log10_rate_once_there_per_s": 10.0, "log10_rate_at_1_bar_per_s": 5.4, "its_range_over_the_methods": [1.4, 5.4], "free_energy_of_reaction_eV": -0.65}, "400 °C": {"log10_prefactor_per_s": 13.6, "log10_rate_once_there_per_s": 11.7, "log10_rate_at_1_bar_per_s": 4.8, "its_range_over_the_methods": [3.0, 4.8], "free_energy_of_reaction_eV": -0.02}, "900 °C": {"log10_prefactor_per_s": 13.4, "log10_rate_once_there_per_s": 12.3, "log10_rate_at_1_bar_per_s": 4.7, "its_range_over_the_methods": [3.7, 4.7], "free_energy_of_reaction_eV": 0.76}}}}, {"cell": 3, "atoms_M_and_X": [89, 47], "chosen_for": "a low top", "outcome": "The path has one saddle.", "over_the_free_gas_and_the_bare_film_eV": {"before the top": {"r²SCAN+rVV10": -0.58, "r²SCAN": -0.39, "rev-vdW-DF2": -0.51, "PBE0-D3(BJ)": -0.52}, "top": {"r²SCAN+rVV10": 0.18, "r²SCAN": 0.4, "rev-vdW-DF2": 0.19, "PBE0-D3(BJ)": 0.32}, "products": {"r²SCAN+rVV10": -0.86, "r²SCAN": -0.63, "rev-vdW-DF2": -0.69, "PBE0-D3(BJ)": -0.71}}, "barrier_eV": {"r²SCAN+rVV10": 0.77, "r²SCAN": 0.79, "rev-vdW-DF2": 0.7, "PBE0-D3(BJ)": 0.84}, "r²SCAN+rVV10": {"zero-point_energies_to_add_eV": {"before the top": 0.08, "top": -0.01, "products": 0.1}, "top's_imaginary_wavenumber_with_the_rest_of_the_film_held_per_cm": 993, "bare_film": {"M's_neighbours_Å": "O 1.60, O 1.64, O 1.64, N 1.71", "X's_neighbours_Å": "Si 1.64, Si 1.69", "angles_at_X_from_M_degrees": [94], "distances_Å": {"M–X": 1.64}, "Bader_charges": {"M": 3.21, "X": -1.61}, "gap_at_Γ_eV": {"r²SCAN+rVV10": 3.99, "PBE0-D3(BJ)": 5.8}}, "before the top": {"distances_Å": {"M–X": 1.65, "M–Y": 3.2, "Y–H": 0.97, "X–H": 2.05}, "Bader_charges": {"M": 3.21, "X": -1.61, "Y": -1.26, "H": 0.63}, "Y's_neighbours_Å": "H 0.97, H 0.97", "gap_at_Γ_eV": {"r²SCAN+rVV10": 4.01, "PBE0-D3(BJ)": 5.83}}, "top": {"distances_Å": {"M–X": 1.84, "M–Y": 1.85, "Y–H": 1.19, "X–H": 1.24}, "Bader_charges": {"M": 3.21, "X": -1.54, "Y": -1.37, "H": 0.65}, "gap_at_Γ_eV": {"r²SCAN+rVV10": 4.07, "PBE0-D3(BJ)": 5.89}}, "products": {"distances_Å": {"M–X": 3.01, "M–Y": 1.64, "Y–H": 2.08, "X–H": 0.96}, "Bader_charges": {"M": 3.21, "X": -1.48, "Y": -1.46, "H": 0.66}, "Y's_neighbours_Å": "H 0.96, Si 1.64", "gap_at_Γ_eV": {"r²SCAN+rVV10": 3.95, "PBE0-D3(BJ)": 5.74}}, "atoms_about_M_at_the_top_Å": "Si(M) 0.00 0.00 0.00; O -1.60 -0.05 0.26; O 0.66 -1.02 1.17; N 0.92 1.43 0.51; O(X) 0.13 0.85 -1.62; O(Y) 0.16 -1.31 -1.30; H(H) 0.27 -0.33 -1.96; H 0.87 -1.97 -1.28; Si 1.43 1.79 -1.11; Si 2.25 -1.04 1.40; Si -2.58 -1.29 0.47; N 2.74 0.85 -1.99; O -1.10 0.85 -4.04", "rates": {"25 °C": {"log10_prefactor_per_s": 13.2, "log10_rate_once_there_per_s": 0.2, "log10_rate_at_1_bar_per_s": 0.2, "its_range_over_the_methods": [-1.5, 1.2], "free_energy_of_reaction_eV": -0.32}, "400 °C": {"log10_prefactor_per_s": 12.2, "log10_rate_once_there_per_s": 6.4, "log10_rate_at_1_bar_per_s": 3.6, "its_range_over_the_methods": [2.0, 3.6], "free_energy_of_reaction_eV": 0.27}, "900 °C": {"log10_prefactor_per_s": 11.8, "log10_rate_once_there_per_s": 8.5, "log10_rate_at_1_bar_per_s": 4.4, "its_range_over_the_methods": [3.4, 4.4], "free_energy_of_reaction_eV": 1.0}}}}], "run_times": ["r²SCAN+rVV10 relaxation of the film alone, in VASP, 3 runs (110 atoms): 214 to 222 s each on 16 vCPUs (AMD EPYC).", "a search for the reaction's paths with the learned potential PET-MAD and D3(BJ), 3 runs (113 atoms): 5,071 to 5,921 s each on 8 vCPUs (AMD EPYC).", "r²SCAN+rVV10 search for the saddle and its two sides, in VASP, with the learned potential PET-MAD choosing the steps, 6 runs (113 atoms): 1,856 to 5,889 s each on 16 vCPUs (AMD EPYC, Intel Xeon).", "r²SCAN+rVV10 relaxation of the products, in VASP, with the learned potential PET-MAD choosing the steps, 6 runs (113 atoms): 145 to 287 s each on 16 vCPUs (AMD EPYC, Intel Xeon).", "single points in r²SCAN+rVV10, then rev-vdW-DF2, then r²SCAN, then PBE0-D3(BJ), in VASP, 22 runs (3 to 113 atoms): 158 to 2,348 s each on 16 vCPUs (AMD EPYC, Intel Xeon).", "r²SCAN+rVV10 vibrations of the reacting atoms, by finite differences, in VASP, 24 runs (110 to 113 atoms): 513 to 2,119 s each on 16 vCPUs (AMD EPYC, Intel Xeon).", "r²SCAN+rVV10 single points with no spin, opposed spins and as a triplet, in VASP, 12 runs (113 atoms): 390 to 1,657 s each on 16 vCPUs (AMD EPYC, Intel Xeon).", "r²SCAN+rVV10 relaxation of the film once the gas is taken out, in VASP, with the learned potential PET-MAD choosing the steps, 6 runs (110 atoms): 173 to 355 s each on 16 vCPUs (AMD EPYC, Intel Xeon).", "r²SCAN+rVV10 relaxation and vibrations of the free gas, in VASP (3 atoms): 507 s on 16 vCPUs (Intel Xeon)."]}